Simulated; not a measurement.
{"formula": "TlInPaBr6", "space_group": "P-31c", "property": "magnetic ground state among collinear orders", "method": {"name": "r²SCAN+rVV10", "program": "dft", "known_error": "On compounds of Ce, Yb and the actinides in our tests, it told rightly whether a magnet has a net moment or is an antiferromagnet in 29 of 41, and gave moments to 30 of 43 that have no magnetic order. Its competing phases and elements may have used any of our builds. Put on one zero, their energies agreed within 0.13 meV per atom in nine of ten, but about one magnetic run in fifty ended in another state."}, "notes": ["The moments are spins alone, and a site's is that within a sphere whose radius is about 0.4 of its atom's shortest bond.", "The values with spin–orbit coupling rest on a further run, with no atom moved and the spins started along c. All the others leave it out.", "Few compounds of Pa have been made, so a missing competing phase is likelier than usual.", "A partly filled 5f shell has several states in r²SCAN, and a calculation can end in one that is up to 0.1 eV per atom above the lowest, with another gap and another ranking of the magnetic orders.", "The moments on protactinium are the spins alone, without the orbital moment, which opposes the spin and is usually as large or larger. The real moments on protactinium, and their order, may be quite different, or they may vanish.", "r²SCAN puts the filled 5f levels of protactinium too high and the empty ones too low, so the real gap may be much wider than r²SCAN's, as it was by 1.5 to 2 eV in our tests of three dioxides.", "With spin–orbit coupling a gap in r²SCAN+rVV10 is usually too narrow, so it needn't be nearer the real one than the gap without."], "caution": "Some of these results are doubtful; see the notes after them.", "structure": {"cell": {"a": 8.001, "c": 12.547}, "sites": [["Tl", "2b", 0, 0, 0], ["In", "2c", "1/3", "2/3", 0.25], ["Pa", "2d", "2/3", "1/3", 0.25], ["Br", "12i", 0.0412, 0.3804, 0.6236]], "relaxed_in": "r²SCAN+rVV10", "starting_structure": "a calculated one from the Alexandria database"}, "values": {"magnetic_order": "ferromagnetic", "kind_of_order_is_decided_in_this_method": false, "net_moment_μB_per_formula_unit": 1.0, "magnetisation_T": 0.034, "site_moments_μB": {"Pa": 0.97}, "with_spin_orbit": {"sizes_of_spin_moments_μB": {"Pa": 0.9}, "net_spin_moment_μB_per_formula_unit": 0.93}, "without_it_on_the_same_k_points": {"sizes_of_spin_moments_μB": {"Pa": 0.97}, "net_spin_moment_μB_per_formula_unit": 1.0}, "list_of_orders": [{"order": "spins opposed in 1/3 of the Pa–Pa pairs at 7.79 Å", "energy_meV_per_magnetic_atom": -0.1}, {"order": "spins opposed in all of the Pa–Pa pairs at 7.79 Å", "energy_meV_per_magnetic_atom": -0.1}, {"order": "spins opposed in half of the Pa–Pa pairs at 7.79 Å", "energy_meV_per_magnetic_atom": -0.1}, {"order": "spins opposed in 2/3 of the Pa–Pa pairs at 7.79 Å", "energy_meV_per_magnetic_atom": 0.0}, {"order": "parallel spins", "energy_meV_per_magnetic_atom": 0}]}, "ground_state": {"method": "r²SCAN+rVV10", "program": "dft", "energy_above_hull_meV_per_atom": 44}, "notes_on_the_results": {"notes": ["By their coarse meshes of k-points, the list's energies can be several meV off.", "The magnetic order is undecided, since the lowest states are too close to rank with confidence. One of them has opposed spins and no net moment, and the values are for another. The spins lie 7.8 Å or more apart and hardly couple, so they would be paramagnetic at all but the lowest temperatures.", "No state is clearly lower than this one, of those found from six collinear starts. The list's distances and energies, per Pa, are from rougher runs with fewer k-points, on the structure relaxed from parallel spins. With the two compared states relaxed and with the full k-points, the lowest of them lies 0.1 meV per Pa below this state, which is too little to count. The list leaves out the state without moments, which lies at +610."]}}